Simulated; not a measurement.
{"formula": "Co2FeGe", "space_group": "P4/mmm", "property": "magnetic moments under pressure", "method": {"name": "r²SCAN, from cells of slightly less and more volume with the shape and atoms relaxed, at 0 K", "program": "dft", "known_error": "In our tests of r²SCAN on three strongly magnetic metals, the net moment's fall with pressure was within 12% of the measured one in two of them, but three times too small in YFe₂, and in 29 crystals whose d ln m/d ln V was 1 or more, another meta-GGA found no magnetic order in half, and typically differed by a factor of two in the rest."}, "notes": ["The remaining notes are on the crystal's structure and ground state.", "r²SCAN puts the magnetic metals Cr, Fe and Co too low in energy beside many of their compounds, so one that has been made can seem unstable, most of all where that element is among its competing phases.", "r²SCAN can give a metal moments that are too large, or that the real one lacks, and can choose the wrong order."], "values": {"log_moment_slope_with_log_volume": 0.43, "hydrostatic_bulk_modulus_GPa": 198}, "structure": {"cell": {"a": 4.003, "c": 2.91}, "sites": [["Co", "2e", 0, 0.5, 0.5], ["Fe", "1a", 0, 0, 0], ["Ge", "1c", 0.5, 0.5, 0]], "relaxed_in": "r²SCAN", "starting_structure": "a calculated one from the Open Quantum Materials Database"}, "ground_state": {"method": "r²SCAN", "program": "dft", "energy_above_hull_meV_per_atom": 50, "magnetic_order": "ferromagnetic"}, "notes_on_the_results": {"notes": ["With 2% less and more volume (steps of 0.02 in ln V), and the shape and atoms relaxed, in the same magnetic order, the pressure changes by +4.13 and −3.78 GPa, which is a bulk modulus of 198 GPa. Each 1% of volume changes a by 0.32% and c by 0.35%.", "The integral of the spin density's size, which is 1.64 μB per atom, changes by −0.88% when squeezed and by +0.84% when stretched, so d ln m/d ln V is 0.43. The net moment changes by −0.033 and +0.028 μB per formula unit.", "The remaining notes are on the crystal's structure and ground state.", "The crystal lies 50 meV per atom above another structure of this formula, one from the Materials Project in space group Fm-3m."]}, "run_times": {"this_property": ["r²SCAN relaxation in a fixed cell, 5 runs (4 atoms, 4,320 k-points, spin-polarised, 1 step): 9 to 14 s each on 16 vCPUs (AMD EPYC), summing to 57 s."]}}